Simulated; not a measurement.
{"formula": "Na2TeI6", "space_group": "R-3", "property": "one free layer's structure and bands, and the energy to peel it off the crystal", "method": {"name": "r²SCAN+rVV10, with HSE06 for the gap that is marked so", "program": "dft", "known_error": "In our tests its exfoliation energies lay within the wide scatter of measurements for three crystals and 35% under the one measurement for a fourth, the gaps of 11 monolayers were on average a fifth narrower than tunnelling spectra give on a substrate (which itself narrows them), and the ionisation energies of three dichalcogenides were within 0.15 eV of the usual values on a substrate, so that with the narrow gaps their affinities came out 0.4 to 0.6 eV too large, while wide-gap BN's ionisation energy was 1.5 eV too small. Those tests were all without HSE06."}, "notes": ["The layer's other figures leave out spin–orbit coupling.", "The shortest contact between the crystal's layers is I–I.", "The layer was relaxed with about 14 Å of vacuum between its images, keeping its symmetry, and wasn't tested for distortions or unstable vibrations. Its cell is converged to about 0.3% by its stress, with any steps made between relaxations in fixed cells.", "The space group and the ground state are the bulk crystal's, as are the sizes of the errors in the later notes, though their warnings about the method hold for the layer too.", "The remaining notes are on the crystal's structure and ground state.", "The gap of a halide in r²SCAN+rVV10 is typically 25 to 35% too narrow, by our tests.", "With spin–orbit coupling a gap in r²SCAN+rVV10 is usually too narrow, so it needn't be nearer the real one than the gap without."], "caution": "Some of these results are doubtful; see the notes after them.", "values": {"exfoliation_energy_meV_per_Å2": 11.7, "exfoliation_energy_meV_per_atom": 66, "layer_band_gap_eV": 2.52, "layer_gap_is_direct": null, "layer_least_direct_gap_eV": 2.54, "layer_least_direct_gap_at": "a point 0.7 of the way from Γ to M", "layer_band_gap_hse06_eV": 2.93, "layer_band_gap_with_spin_orbit_eV": 2.09, "layer_ionisation_energy_eV": 6.87, "layer_electron_affinity_eV": 4.35, "layer_magnetic_order": "none", "layer_thickness_between_outermost_nuclei_Å": 3.52, "layer_strain_when_freed_percent": -0.2, "layer_spacing_in_the_crystal_Å": 6.77, "shortest_contact_between_layers_Å": 4.14}, "structure": {"free_layer": {"layer_group_in_its_standard_setting": "p-31m", "cell": {"a": 7.647, "b": 7.647, "gamma": 120.0}, "columns": ["element", "x", "y", "height_Å"], "atoms": [["Na", 0.3333, 0.6667, 0.0], ["Na", 0.6667, 0.3333, 0.0], ["Te", 0.0, 0.0, 0.0], ["I", 0.0, 0.6875, -1.759], ["I", 0.3125, 0.3125, -1.759], ["I", 0.6875, 0.0, -1.759], ["I", 0.0, 0.3125, 1.759], ["I", 0.3125, 0.0, 1.759], ["I", 0.6875, 0.6875, 1.759]], "relaxed_in": "r²SCAN+rVV10"}, "bulk_crystal": {"cell": {"a": 7.66, "c": 20.3}, "sites": [["Na", "6c", 0, 0, 0.326], ["Te", "3a", 0, 0, 0], ["I", "18f", 0.0166, 0.3208, 0.0864]], "relaxed_in": "r²SCAN+rVV10", "starting_structure": "a calculated one, made by putting other elements into a structure from the Materials Project or the Crystallography Open Database and relaxing it with the learned potential PET-OMat"}}, "ground_state": {"method": "r²SCAN+rVV10", "program": "dft", "energy_above_hull_meV_per_atom": 0, "magnetic_order": "none"}, "notes_on_the_results": {"notes": ["The layer's gap comes out indirect, with its valence top at a point 0.6 of the way from Γ to M and its conduction bottom at M, but by under 0.1 eV, too little for the method to settle.", "In HSE06, by the DFT code, at the same positions and without spin–orbit coupling, the layer's gap is 2.93 eV, direct or nearly so. The crystal's gap in HSE06 is 2.57 eV.", "In the DFT code's r²SCAN+rVV10, the layer's gap is 2.09 eV with spin–orbit coupling and 2.52 eV without."]}, "run_times": {"this_property": ["r²SCAN+rVV10 single point, 12 runs (9 atoms): from 10 s to 23 s (both of those: 36 k-points) on 4 vCPUs (Intel Xeon), summing to 3.1 min.", "r²SCAN+rVV10 relaxation in a fixed cell, 3 runs (9 atoms, 9 k-points, cell with vacuum): from 19 s to 42 s (both of those: 4 steps) on 4 vCPUs (Intel Xeon), summing to 81 s.", "r²SCAN+rVV10 single point with band energies, 4 runs (9 atoms, 9 k-points, cell with vacuum): from 10 s (bands at 31 k-points) to 18 s (bands at 54 k-points) on 16 vCPUs (AMD EPYC), summing to 61 s.", "HSE06 single point with band energies (9 atoms, 12 k-points, bands at 3 k-points, cell with vacuum): 30 s on 32 vCPUs (AMD EPYC).", "HSE06 single point with band energies (9 atoms, 3×3×3 k-mesh, bands at 6 k-points): 26 s on 16 vCPUs (AMD EPYC).", "r²SCAN+rVV10+SOC single point with band energies, 2 runs (9 atoms, 12 k-points, cell with vacuum): 19 s (bands at 12 k-points) and 26 s (with a search for the band edges over many further k-points) on 16 vCPUs (AMD EPYC).", "Together these used 69 vCPU-minutes."]}}